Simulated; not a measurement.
{"formula": "LaCeO2Br2", "space_group": "P4mm", "property": "altermagnetism and spin splitting", "method": {"name": "r²SCAN+rVV10", "program": "dft", "known_error": "Its classing of a given order agreed with a second analysis for all 137 antiferromagnets in our tests, so it is as sure as the calculated order and structure."}, "notes": ["These values belong to the calculated collinear order, which may well not be the real one, and another order would have others.", "In the calculated order, spins are opposed in half of the Ce–Ce pairs at 4.12 Å and in all at 5.83 Å. The real crystal's pattern can be another.", "The remaining notes are on the crystal's structure and ground state.", "r²SCAN leaves the 4f electron of trivalent Ce at the Fermi level, which can make an insulator a metal. A partly filled 4f shell has several states in r²SCAN, and a calculation can end in one that is up to 0.1 eV per atom above the lowest.", "Beside the open 4f shell of trivalent Ce, Eu or Yb, the gap in r²SCAN+rVV10 usually opens at the 4f levels, and was 4 to 8 times too narrow in our tests on five oxides.", "r²SCAN+rVV10 can choose the wrong magnetic order, or give one to a crystal that really has none."], "caution": "The crystal's structure or ground state is in some doubt; see the notes after the results.", "values": {"is_altermagnet": false, "largest_spin_moment_within_a_sphere_μB": 0.94}, "structure": {"cell": {"a": 4.122, "c": 7.399}, "sites": [["La", "1a", 0, 0, 0], ["Ce", "1b", 0.5, 0.5, 0.321], ["O", "2c", 0.5, 0, 0.1637], ["Br", "1a", 0, 0, 0.5226], ["Br", "1b", 0.5, 0.5, 0.7992]], "relaxed_in": "r²SCAN+rVV10", "starting_structure": "a calculated one from the Open Quantum Materials Database"}, "ground_state": {"method": "r²SCAN+rVV10", "program": "dft", "energy_above_hull_meV_per_atom": 1, "magnetic_order": "antiferromagnetic"}, "notes_on_the_results": {"notes": ["It isn't an altermagnet, since a translation takes one spin's atoms to the other's, which makes the two spins' bands the same at every k-point. None of the orders that were searched is one.", "The remaining notes are on the crystal's structure and ground state.", "The crystal's strongest bonds, judged by their lengths, formed layers before its relaxation, and now form a three-dimensional network."]}}